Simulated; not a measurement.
{"formula": "Na2PdIn2O6", "space_group": "C2/m", "property": "Bader charges", "method": {"name": "r²SCAN, with Bader's analysis of the density", "program": "our DFT code", "known_error": "In our tests on over 100 crystals, our DFT code's and VASP's mean charges of an element differed by 0.01 e in the median, and by about 0.3 e at most, in perchlorates, where our DFT code's match a calculation with all the electrons."}, "notes": ["A Bader charge is not an oxidation state: in a salt it's usually smaller, and in an alloy it also counts how the atoms share the space.", "Our own script averages the atoms' charges, and gives any maximum of the density on a bond between two like atoms of a non-metal or metalloid to those atoms.", "The remaining notes are on the crystal's structure and ground state.", "The gap of an oxide of Zn, Cd, In or tetravalent Sn in r²SCAN is often half the real one."], "structure": {"cell": {"a": 5.533, "b": 9.465, "c": 5.74, "beta": 107.21}, "sites": [["Na", "4g", 0, 0.1599, 0], ["Pd", "2c", 0, 0, 0.5], ["In", "4h", 0, 0.336, 0.5], ["O", "4i", 0.2448, 0, 0.3012], ["O", "8j", 0.214, 0.1587, 0.6989]], "relaxed_in": "r²SCAN", "starting_structure": "a calculated one from the Alexandria database"}, "values": {"mean_charges_e": {"Na": 0.88, "Pd": 1.44, "In": 1.89, "O": -1.16}, "mean_basin_volumes_Å3": {"Na": 8.5, "Pd": 11.2, "In": 12.1, "O": 15.1}}, "ground_state": {"method": "r²SCAN", "program": "our DFT code", "energy_above_hull_meV_per_atom": 31, "magnetic_order": "none"}, "run_times": {"this_property": ["Our DFT code, r²SCAN single point with Bader charges (11 atoms, 256 k-points): 24 s on 4 vCPUs (Intel Xeon)."]}}